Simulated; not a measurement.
{"formula": "Ca3Al2Si3O12", "space_group": "Ia-3d", "property": "the elastic constants, and the bulk, shear and Young's moduli", "method": {"name": "small strains, starting from the crystal as relaxed in r²SCAN", "program": "our DFT code", "run_in": "r²SCAN", "as_run": ["Our DFT code strained the relaxed crystal, in r²SCAN."], "in_general": "The cell is strained slightly along each independent direction, its atoms are relaxed, and the elastic constants are read from the stresses, in the ground state's own method and magnetic order. The moduli are Hill's means for a dense polycrystal at 0 K. They say how a perfect crystal gives at first, and nothing of when it yields or breaks. Our DFT code, VASP or ABINIT gives the forces and stresses, and our own scripts fit the constants to them. Outside our DFT code they also relax the atoms, and they correct VASP's stress for its cutoff."}, "notes": ["Our DFT code strained the relaxed crystal, in r²SCAN."], "values": {"bulk_modulus_in_GPa": 171, "shear_modulus_in_GPa": 109, "Young's_modulus_in_GPa": 269}, "structure": {"cell": {"a": 11.846}, "sites": [["Ca", "24c", 0.125, 0, 0.25], ["Al", "16a", 0, 0, 0], ["Si", "24d", 0.375, 0, 0.25], ["O", "96h", 0.0383, 0.0451, 0.6512]], "relaxed_in": "r²SCAN", "starting_structure": "a measured one from the Crystallography Open Database"}, "notes_on_the_results": {"notes": ["Elastic constants in GPa (atoms relaxed under strains of about 1%): C₁₁ = 325, C₁₂ = 93.6, C₄₄ = 104.", "A polycrystal, by Hill's mean: bulk modulus 171 GPa, shear modulus 109 GPa, Young's modulus 269 GPa, Poisson's ratio 0.24."]}, "run_times": {"this_calculation": ["Our DFT code, r²SCAN relaxation in a fixed cell for the elastic constants, 2 runs (80 atoms, 3×3×3 k-mesh, 5 steps): 2.6 min each on 4 vCPUs (Intel Xeon 6975P-C)."]}}